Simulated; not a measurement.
{"series": "Capture at the levels of Ir_Ga in zinc-blende GaAs", "what_changes": "the charge", "about": "These values are gathered from the members' own records, and the series may have further members that aren't given here. A pair of members is compared in the methods that have both. The methods disagree on it if two put it in opposite orders, each by more than any stated margin, and it's otherwise too close to tell if one is within that margin. Signs are counted likewise. A percentage is null where the mean size is within the margin. Agreement between methods doesn't show that they're right.", "quantities": [{"quantity": "the level above the valence band, in eV", "methods_and_checks": ["DFT, in supercells of 120 to 224 sites, with the screened hybrid HSE06, r²SCAN with 1/ε∞ of exact exchange (DD-r²SCAN), the middle-range hybrid HISS and plain r²SCAN. Each has its own band edges and its own curves, along the line between the two charges' minima. A small v is a vacancy. HSE06's levels passed their lab check, missing 55 measured ones, mostly in Si, Ge and GaN, by 0.13 eV on average (10% of the gap), while HISS's and r²SCAN's failed it. HSE06's differences within a host missed by 0.14 eV, nearly their own mean size, its only three in oxides were about 0.4 eV too shallow, and no gate oxide or silicon nitride was checked."], "members": [{"member": "(+2/+1)", "HSE06": 0.11, "r²SCAN": 0.03}, {"member": "(+1/0)", "note": "Its own record has further notes.", "HSE06": 0.52, "DD-r²SCAN": 0.54, "HISS": 0.54, "r²SCAN": 0.43}, {"member": "(0/-1)", "note": "Its own record has further notes.", "HISS": 0.88, "r²SCAN": 0.71}]}, {"quantity": "the mean of the two charges' relaxation energies, in eV", "methods_and_checks": ["DFT, in supercells of 120 to 224 sites, with the screened hybrid HSE06, r²SCAN with 1/ε∞ of exact exchange (DD-r²SCAN), the middle-range hybrid HISS and plain r²SCAN. Each has its own band edges and its own curves, along the line between the two charges' minima. A small v is a vacancy. These missed their lab check: 20 in HSE06, mostly in GaN, were too large by 0.17 eV on average (53% of their mean), as an offset and not a factor, though changes within a host were good to 28%."], "members": [{"member": "(+2/+1)"}, {"member": "(+1/0)", "note": "Its own record has further notes."}, {"member": "(0/-1)", "note": "Its own record has further notes."}]}, {"quantity": "the classical barrier to capturing an electron, in eV, where the level is in the gap and the curves give one under 2.5", "methods_and_checks": ["DFT, in supercells of 120 to 224 sites, with the screened hybrid HSE06, r²SCAN with 1/ε∞ of exact exchange (DD-r²SCAN), the middle-range hybrid HISS and plain r²SCAN. Each has its own band edges and its own curves, along the line between the two charges' minima. A small v is a vacancy. These missed their lab check: half of 16 in HSE06 were 0.12 to 2.3 eV where the measured activation energy is under 0.09, so a high one doesn't show that the real capture is slow."], "members": [{"member": "(+2/+1)", "note": "HSE06's, DD-r²SCAN's and r²SCAN's rest on an extended curve."}, {"member": "(+1/0)", "note": "Its own record has further notes. HSE06's, DD-r²SCAN's, HISS's and r²SCAN's rest on an extended curve."}, {"member": "(0/-1)", "note": "Its own record has further notes.", "r²SCAN": 0.03}]}, {"quantity": "the classical barrier to capturing a hole, in eV, where the level is in the gap and the curves give one under 2.5", "methods_and_checks": ["DFT, in supercells of 120 to 224 sites, with the screened hybrid HSE06, r²SCAN with 1/ε∞ of exact exchange (DD-r²SCAN), the middle-range hybrid HISS and plain r²SCAN. Each has its own band edges and its own curves, along the line between the two charges' minima. A small v is a vacancy. These missed their lab check: half of 16 in HSE06 were 0.12 to 2.3 eV where the measured activation energy is under 0.09, so a high one doesn't show that the real capture is slow."], "members": [{"member": "(+2/+1)", "HSE06": 0.0, "DD-r²SCAN": 0.0, "HISS": 0.0, "r²SCAN": 0.02}, {"member": "(+1/0)", "note": "Its own record has further notes. HSE06's, DD-r²SCAN's, HISS's and r²SCAN's rest on an extended curve."}, {"member": "(0/-1)", "note": "Its own record has further notes. HSE06's, DD-r²SCAN's, HISS's and r²SCAN's rest on an extended curve."}]}]}